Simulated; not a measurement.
{"formula": "La8Sb5As", "space_group": "I-4", "property": "orbital make-up of the electronic states", "method": {"name": "r²SCAN+rVV10, with Löwdin's projections of the states", "program": "our DFT code", "known_error": "In our tests on 61 crystals, our DFT code and VASP agreed within 0.05 eV on a centre and 1 point on a share nine times in ten, but another choice of orbitals often changes a share by 10 to 60% of itself, and typically moves a centre by 0.1 eV, or by 0.3 for an early metal's d and 0.7 for a metal's p."}, "notes": ["Our DFT code projects the states on free atoms' orbitals, made orthogonal by Löwdin's method, and our own script averages over energy, so counts and shares are approximate.", "A shell's centre is the mean energy of the middle 80% of its filled states, over all its element's atoms, and its marks are the means around their 10% and 90% points. Its count includes its share of the bonds, so a formally empty shell has one too.", "Energies are from the Fermi level, and states are counted down to −12 eV, or −17 for La 5d, Sb 5s, Sb 5p, As 4s and As 4p. A shell may have gaps between its marks, so its centre is a mean and needn't be a level. Weight in a distant band can pull a mark far out, and the centre too.", "Densities of states are of both spins, and are converged to about 5%, except beside narrow peaks and in dips. Those at the Fermi level are averaged over about 0.1 eV, so beside a steep edge they take in its tail.", "The rest of the states lies in shells that aren't named, such as most elements' outer s, or in no orbital, as between the atoms. Most metals' empty p shells aren't projected on, so their neighbours' counts and shares take in part of that weight.", "The d shell of La is wide enough to take in part of the neighbours' states, so its weight in the filled states and at the Fermi level can be too high.", "The f shell of La is empty in the free atom, so its count is mixed in from other states, and its weight in the filled states and at the Fermi level depends much on the projection.", "These states are calculated without spin–orbit coupling, which would split Sb 5p."], "values": {"filled_shells": {"La 5d": {"electrons_per_atom": 2.2, "centre_eV": -2.07, "lower_mark_eV": null, "upper_mark_eV": -0.1}, "La 4f": {"electrons_per_atom": 0.2, "centre_eV": -1.74, "lower_mark_eV": -4.3, "upper_mark_eV": -0.1}, "Sb 5s": {"electrons_per_atom": 1.5, "centre_eV": -9.27, "lower_mark_eV": -9.5, "upper_mark_eV": -8.9}, "Sb 5p": {"electrons_per_atom": 3.6, "centre_eV": -2.54, "lower_mark_eV": -3.6, "upper_mark_eV": -1.7}, "As 4s": {"electrons_per_atom": 1.5, "centre_eV": -10.61, "lower_mark_eV": -10.7, "upper_mark_eV": -10.4}, "As 4p": {"electrons_per_atom": 3.7, "centre_eV": -2.69, "lower_mark_eV": -3.6, "upper_mark_eV": -1.9}}, "states_at_the_fermi_level_per_eV_per_atom": 1.11, "mean_states_per_eV_per_atom_in_ranges_from_the_fermi_level": {"−1.5 to 0 eV": 0.31, "−0.3 to 0 eV": 1.15, "0 to 0.3 eV": 0.92, "0 to 1.5 eV": 1.14}, "shares_at_the_fermi_level_percent": {"La 5d": 79, "La 4f": 8, "Sb 5p": 6, "As 4p": 1, "the rest": 6}, "states_at_the_fermi_level_per_eV_per_atom_of_its_element": {"La 5d": 1.54, "La 4f": 0.15, "Sb 5s": 0.01, "Sb 5p": 0.18, "As 4s": 0.01, "As 4p": 0.15}}, "structure": {"cell": {"a": 9.57, "c": 9.648}, "sites": [["La", "8g", 0.0702, 0.3224, 0.9484], ["La", "8g", 0.0713, 0.1925, 0.3005], ["Sb", "2a", 0, 0, 0], ["Sb", "8g", 0.1203, 0.2472, 0.626], ["As", "2c", 0, 0.5, 0.25]], "relaxed_in": "r²SCAN+rVV10", "starting_structure": "a calculated one from the Alexandria database"}, "ground_state": {"method": "r²SCAN+rVV10", "program": "our DFT code", "energy_above_hull_meV_per_atom": 18, "magnetic_order": "none"}, "notes_on_the_results": {"notes": ["Part of La 5d lies far down, among the s bands, which pull its lower mark down to −6.4 eV, so that isn't given as a value.", "Within 1.5 eV of the Fermi level the density of states, per eV and atom and averaged over about 0.1 eV, is highest (2.98) at the upper end of that range. Unaveraged, it is under 0.002, as in a gap or a very light band, from about −1.13 to −0.63 eV."]}, "run_times": {"this_property": ["Our DFT code, r²SCAN+rVV10 single point with density of states (14 atoms, 6×6×6 k-mesh, 10×10×10 k-mesh for the density of states): 2.5 min on 16 vCPUs (AMD EPYC)."]}}